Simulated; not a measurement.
{"formula": "Ba2YOsO6", "space_group": "Fm-3m", "property": "magnetocrystalline anisotropy and orbital moments", "method": {"name": "r²SCAN with spin–orbit coupling, in the projected form, by second variation", "program": "dft", "known_error": "On insulators with first-row d³ or high-spin d⁵ ions in our tests, it missed the measured anisotropy by up to 0.35 meV per magnetic atom. On eight of those in the DFT code, second variation missed by up to 0.13 meV, which was half of that crystal's measured value, and gave the wrong sign for one with a tiny anisotropy. r²SCAN has no unique form for spins that can tilt. On 60 random magnets with small cells, in the DFT code but with older PAW data and coarser k-meshes, the spin–orbit part in its multicollinear form, which we trust less, differed from the projected form's by a median of 21%, and had the other sign for 6. In the projected form, second variation came within 10% of self-consistent runs for 56 of the 58 of those that had both."}, "notes": ["These values belong to the calculated collinear order, which may well not be the real one, and another order would have others.", "With so heavy an element, second variation can be a third off a self-consistent result.", "With 4d and 5d ions we have set three insulators against measurements, whose sizes are uncertain by a factor of two or three. For SrRu₂O₆ and NaOsO₃ r²SCAN gave the measured easy axis, but a smaller size, by up to about five times, or fifteen with canting left out. For (NH₄)₂ReF₆, with rubidium standing in for its ammonium, it gave about twice the size that a powder's susceptibility suggests, and the other sign.", "The anisotropy is for 0 K, and includes the dipolar energy. We haven't tested the orbital moments against measurements.", "The remaining notes are on the crystal's structure and ground state.", "The magnetic orders were compared without spin–orbit coupling, which is strong on Os, and can change which is lowest.", "r²SCAN can choose the wrong magnetic order, or give one to a crystal that really has none."], "caution": "The crystal's structure or ground state is in some doubt; see the notes after the results.", "structure": {"cell": {"a": 8.372}, "sites": [["Ba", "8c", 0.25, 0.25, 0.25], ["Y", "4a", 0, 0, 0], ["Os", "4b", 0.5, 0.5, 0.5], ["O", "24e", 0.2653, 0, 0]], "relaxed_in": "r²SCAN", "starting_structure": "a calculated one from the Materials Project"}, "values": {"anisotropy_constant_MJ_per_m3": 1.95, "anisotropy_energy_meV_per_magnetic_atom": 1.8, "easy_axis": "c", "direction_is_clear_of_the_known_error": true, "orbital_moments_μB": {"spins along c": {"Os": -0.08, "O": 0.008}, "spins along [110]": {"Os": -0.08, "O": 0.008}}}, "ground_state": {"method": "r²SCAN", "program": "dft", "energy_above_hull_meV_per_atom": 0, "magnetic_order": "antiferromagnetic"}, "notes_on_the_results": {"notes": ["In the calculated order, spins are opposed in 2/3 of the Os–Os pairs at 5.92 Å and in none at 8.37 Å. The real crystal's pattern can be another.", "Spin–orbit coupling is added to the collinear state by second variation. In r²SCAN the spin moments within atomic spheres are Os ±1.35, O ±0.10 μB. Without spin–orbit coupling, and on a rough k-mesh, the gap is about 0.7 eV.", "The easy axis is c. Spins at right angles to it, along [110], cost 1.78 meV per magnetic atom more, so K = 1.95 MJ/m³. The order has less symmetry than the crystal, and this is for the domain whose spins are reversed by the shortest step along [011] and kept by that along [110].", "In meV per magnetic atom, the energy along [110] less that along c is made of +1.79 from spin–orbit coupling in second variation and −0.01 from the dipolar fields between the atoms (without a sample's shape). Half the change in each element's spin–orbit energy is Ba −0.12, Y +0.01, Os +1.74, O +0.01. That splits what two elements cause together equally between them, and would add up to the first part if second order were exact.", "Orbital moments are means over a site's atoms, projected on orthogonalised (Löwdin) atomic orbitals, in second variation, and positive where parallel to the atom's spin.", "The dipolar part is summed over the spin density of the run without spin–orbit coupling. It leaves out each atom's field on itself, taking an atom to be all the points that lie nearest to it.", "In its projected form, r²SCAN sees the spin density only along the direction that is being tested, so a tilt of the spins away from that direction has no exchange field.", "The finest k-mesh has 512 points, with a smearing of 0.05 eV. The directions are compared by their free energies at that smearing. The PAW data and the cutoff, of 594 eV, are the defaults of the DFT code.", "The remaining notes are on the crystal's structure and ground state.", "Without a U, the gap in r²SCAN of a compound with moments on an open d shell can be several times too narrow."]}, "run_times": {"this_property": ["r²SCAN single point (20 atoms, 64 k-points, spin-polarised): 30 s on 4 vCPUs (Intel Xeon).", "NumPy and SciPy, dipolar sum over the spin density: 16 s on 4 vCPUs (Intel Xeon).", "r²SCAN single point with force-theorem magnetic anisotropy, continued from the converged state, 2 runs (20 atoms, 64 k-points, spin-polarised): 2.4 min and 5.5 min (512-point k-mesh for the non-self-consistent bands) on 4 vCPUs (Intel Xeon).", "Together these used 35 vCPU-minutes."]}}